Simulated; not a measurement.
{"material": "amorphous Si₆₉Al₁₇Ca₁₄ oxynitride with 25% N", "nominal_atomic_percent": {"Al": 6.59, "Ca": 5.43, "N": 15.3, "O": 45.91, "Si": 26.77}, "how_its_cells_were_made": "The learned potential PET-MAD-S 1.6 cooled 6 melts of about 100 atoms (starting temperature 3600 to 4400 K) at 79 to 96 K/ps, with its pressure corrected to DFT's, to 45% of their starting temperature, and then to 300 K in a few ps. VASP, in r²SCAN+rVV10 without spin, then relaxed each glass's atoms and volume at 0 K. Springs kept the hot anions from pairing. So fast a quench leaves more disorder than a real glass has, and the composition may really crystallise or unmix.", "cell": "Number 3 of 6. One cell's values scatter about the glass's.", "atoms_in_the_cell": {"Al": 7, "Ca": 5, "N": 15, "O": 45, "Si": 26}, "structure": {"method": "A learned potential's quench, last relaxed in r²SCAN+rVV10 by our DFT code.", "cubic_cell_side_angstrom": 10.6, "positions_angstrom": {"Al": [[10.16, 7.23, 4.25], [10.06, 7.09, 9.56], [9.15, 6.3, 1.8], [4.32, 4.65, 0.43], [4.51, 7.69, 10.14], [4.52, 0.69, 7.44], [3.4, 6.31, 2.29]], "Ca": [[4.6, 4.18, 4.7], [0.88, 4.13, 3.27], [6.4, 2.3, 10.11], [9.69, 10.22, 9.17], [1.97, 9.62, 5.85]], "N": [[7.18, 5.73, 8.51], [6.06, 8.28, 7.36], [6.25, 0.6, 6.77], [8.8, 8.0, 8.37], [3.35, 4.49, 9.35], [9.97, 7.79, 2.54], [2.2, 5.5, 6.81], [7.06, 4.16, 3.46], [1.11, 6.09, 9.51], [3.52, 9.1, 0.05], [1.34, 9.87, 1.93], [8.09, 4.53, 6.07], [10.4, 1.14, 0.08], [3.58, 0.48, 1.42], [2.39, 3.27, 5.08]], "O": [[2.48, 1.57, 9.84], [8.82, 1.92, 6.61], [5.46, 4.92, 6.52], [5.96, 1.48, 1.67], [9.31, 2.98, 4.22], [2.42, 4.96, 1.42], [3.76, 7.1, 8.51], [0.1, 9.38, 7.1], [7.45, 1.26, 3.59], [8.09, 0.17, 1.17], [2.88, 5.82, 4.06], [10.57, 5.27, 1.42], [4.21, 2.95, 0.83], [8.21, 9.58, 6.22], [6.28, 9.55, 2.53], [4.8, 4.99, 2.49], [1.71, 0.78, 4.14], [10.0, 0.82, 2.78], [4.1, 2.06, 3.55], [1.19, 7.48, 4.97], [6.88, 3.06, 7.93], [4.19, 2.35, 7.92], [0.06, 3.96, 6.09], [4.94, 0.53, 9.39], [5.08, 7.26, 2.93], [3.73, 9.6, 7.55], [5.73, 9.18, 4.97], [1.68, 2.99, 7.8], [3.71, 9.28, 3.26], [3.56, 7.65, 5.94], [6.37, 7.48, 9.96], [9.35, 5.63, 3.76], [6.15, 4.59, 0.02], [2.19, 7.68, 1.86], [0.94, 3.55, 10.37], [8.6, 2.67, 1.67], [1.47, 2.12, 1.9], [9.31, 7.37, 5.73], [7.92, 0.96, 8.92], [6.86, 6.43, 4.26], [4.2, 6.43, 0.61], [0.04, 8.39, 0.02], [3.49, 0.81, 5.88], [8.78, 6.23, 10.52], [7.26, 6.21, 1.62]], "Si": [[4.37, 1.82, 1.95], [7.47, 1.55, 7.51], [1.15, 2.05, 0.24], [2.44, 6.55, 5.44], [1.17, 5.06, 0.33], [2.93, 1.74, 4.73], [7.11, 5.87, 10.33], [1.64, 3.87, 6.44], [9.22, 3.28, 5.85], [3.76, 0.16, 10.38], [6.6, 9.62, 6.29], [2.98, 9.41, 1.74], [3.0, 2.94, 8.76], [1.0, 0.7, 2.67], [7.16, 7.42, 8.37], [5.23, 8.78, 3.5], [4.34, 8.13, 7.3], [6.19, 5.82, 2.83], [9.33, 1.22, 1.33], [6.81, 4.6, 7.28], [6.95, 0.37, 2.31], [7.92, 5.22, 4.54], [0.6, 8.38, 1.58], [9.34, 8.55, 6.81], [8.0, 2.79, 3.22], [2.53, 5.76, 8.54]]}}, "density": {"method": "The volume that VASP's r²SCAN+rVV10 gave after the learned potential's quench.", "known_error": "It was 4% from the measured density (root mean square) in 45 oxide glasses and dense films.", "g_per_cm3": 2.86}, "thermal_conductivity": {"method": "Calculated by the harmonic theory of Allen and Feldman, in r²SCAN+rVV10 without spin, by our plane-wave PAW DFT code. That relaxed the cell's atoms again at its volume, to 0.003 eV/Å, and found its force constants by perturbation theory, at 500 eV and Γ. They were interpolated to 4×4×4 wavevectors, with the long-ranged forces of the Born charges. A mode's diffusivity sums its couplings to the others by the heat flux, and we gave that sum's delta function a Gaussian's standard deviation of 1.6 meV, which is four spacings of the lower half of the modes. The modes have Bose–Einstein statistics, and the structure is frozen at every temperature. Anharmonicity, the long free paths of sound waves, any electrons' heat and a film's interfaces are left out.", "known_error": "It usually reads low, and it failed its check on films. For about 55 bulk oxide glasses at room temperature, it gave a median 0.8 of the measured value, and 0.65 to 1.1 for eight in ten. About a quarter of those were measured as diffusivities, which we multiplied by our own heat capacities. For 19 oxide and nitride films the median was 0.8 too, but that range was 0.5 to 1.6, and it predicted the changes between one laboratory's films no better than assuming none. In–Zn and In–Ga–Zn oxides read 0.45 to 0.75, and no oxide of Hf or Zr could be checked. Other temperatures are nearly unchecked, and the cold values can be much lower still, as Si₃N₄'s was at 100 K.", "at_300_k_w_per_m_k": 1.05, "along_x_y_and_z_at_300_k_w_per_m_k": [1.08, 0.965, 1.11], "by_temperature_w_per_m_k": {"100 K": 0.446, "150 K": 0.674, "200 K": 0.84, "250 K": 0.962, "300 K": 1.05, "400 K": 1.17, "500 K": 1.25, "600 K": 1.29}}, "dielectric_response": {"method": "Perturbation theory in r²SCAN+rVV10 by our DFT code, on a shifted 2×2×2 mesh, with the ions' part from the harmonic modes at Γ. One soft mode can dominate that part in a cell.", "known_error": "These weren't themselves checked against measurements. In 356 oxide cells both constants were a median 2% above those of a method in VASP, whose static constant erred by about 25% against measured oxides. That one was 1.6 to 1.8 times too high for five of nine films with much La or Zr, and only 0.4 to 0.6 of the four highest measured constants, those of Nb₂O₅, SrTa₂O₆, LaLuO₃ and a bismuth borate.", "electronic_dielectric_constant": 2.91, "static_dielectric_constant": 7.72, "mean_born_charges_e": {"Al": 2.86, "Ca": 2.42, "N": -2.13, "O": -1.85, "Si": 3.19}}, "run_times": ["r²SCAN+rVV10 relaxation, perturbation theory with a field and Allen–Feldman sums in our DFT code (98 atoms): 243 s on 16 vCPUs (AMD EPYC)."]}